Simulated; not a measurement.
{"film": "amorphous In–Ga–Zn oxide (In:Ga:Zn = 2:1:3)", "defect": "one N in place of an O", "series": "N atoms in place of O in amorphous In–Ga–Zn oxide (In:Ga:Zn = 2:1:3), from site to site", "method": "Plane-wave PAW DFT in our DFT code, at the one k-point (¼, ¼, ¼) and at the film's own fixed lattice. r²SCAN found the structures, with the middle of a smooth cutoff at 330 eV in the searches and then at 540 eV. HSE06, DD-PBE0 and HISS are single points at those structures, at 510 eV. DD-PBE0 has 1/ε∞ = 0.26 of exact exchange, by the film's calculated ε∞, and HISS is a double range-separated hybrid. An even number of electrons was relaxed without spin, and then tested for a lower magnetic state in r²SCAN, but not in the hybrids. \"HSE06, relaxed\" is no single point, but has each structure converged again in HSE06. At each charge DFT relaxed starting structures about the site. Where a first round of those gave a form of the wanted sort, with an even number of electrons, a learned potential proposed more. The lowest form of that sort was taken, which needn't be the lowest in the cell. Where hops were searched, it then settled, step by step, into any lower minimum that it reaches with its charge kept, either over less than 0.2 eV or, if that minimum is no hop away, by a way no higher than its lowest hop. The film wasn't annealed about it. At −1 it's the ion N³⁻ at the chosen O's site, or within 2.5 Å of it. At 0 that N has one hole, and at +1 it's bonded to a neighbouring O, wherever the two then lie. A lone N with two holes, or one that is bonded to several O, wasn't searched. A single hole counts as trapped if two atoms have at least 0.45 of its spin in r²SCAN, by Hirshfeld's moments. r²SCAN tends to spread a hole, and to distort the film too little about it. It may find none where a hybrid would, and the hybrids' single points may bind one too weakly. That, or a missed form, would make the correlation energy U too low. A formation energy has the Fermi level at the same method's conduction edge, counts N from ½N₂ and O from ½O₂ at rest, and has Kumagai and Oba's correction for a charge's images. A level (q/q′) is the Fermi level at which those charges' lowest forms tie. Unless they say otherwise, levels are counted from the same method's conduction edge in the perfect cell, with its atoms at rest, so a positive one is in the band. The valence edge is that cell's highest filled level, and a level under it means that the holes would rather be in the band. Two charges' forms may lie at different places, and what is calculated from both then includes the energy of that move. The edges are from a 2×2×2 mesh through Γ. Electrons that spread over more than a quarter of the atoms are the band's, and give no value. Atoms' charges and spins, lengths and harmonic wavenumbers are r²SCAN's, the last with all but the defect's own atoms held. A free energy adds the ideal gases, those atoms' modes and an O₂'s spin states, less the chosen O's three modes for each O of the film that those atoms include or replace, and no other change in the film's vibrations or edges. To see whether the glass itself had relaxed, each of r²SCAN's forms was undone and relaxed, which can miss a gain. A form one hop away wasn't, and may include one. It's the end of a hop that was recorded, and others may end lower. In, Ga and Zn count as bonded to O, F or N within 2.65, 2.35 and 2.5 Å, and to Cl within 0.35 more. Two anions are bonded within 2.1 Å, or 2.3 with Cl. A metal's count of O leaves out an added O₂. Its bond to O is broken or made if it passes that length by 0.15 Å on both sides. Coordinates are in Å from the middle of the defect's anions, or from the O that has most of a lone hole, as are a form's distances to the chosen site and to other forms. The film's change leaves out any atom that is added or taken out, with its bonds.", "film's_making": "The film is modelled by 7 cubic, periodic and stoichiometric cells of 162 atoms, with no surface and no hydrogen of their own. A learned potential cooled each from a melt, at 10 K/ps from 1,900 to 700 K, at no pressure. 3 more of this film's cells were dropped for beginning to crystallise. r²SCAN relaxed the cells to zero pressure, though a cube keeps a shear stress of about 1 GPa, and aged them: it put a vacancy (neutral, and +2) or a proton at each O, or a hydride beside each metal atom, relaxed, undid that and relaxed again, and kept any form that was over 0.04 eV lower with no O–O or metal–metal bond. A wider search can still find lower ones. A sputtered or ALD film isn't made so, and its structure may differ.", "known_errors": "At 30 sites of ten such defects in three compositions, r²SCAN's search was repeated with up to twice the starts and other random shakes. Of their 55 forms, 51 kept their energy within 0.05 eV. The other four differed by 0.3 to 0.5 eV (20 to 35% of r²SCAN's mean gap), two each way, so a search can miss a lower form. In cells four times as large, relaxed again in r²SCAN at the lower cutoff and with no new search, 55 formation energies moved by 0.13 eV, and 39 levels by 0.12 (root mean squares; both about 9% of that gap). Those of charged added O, of two holes and of two trapped electrons moved by up to 0.5. At the same structures, 16 r²SCAN levels differed in VASP by 0.04 eV, and 47 formation energies by 0.08 (root mean squares; 3 and 6% of that gap). From each method's conduction edge, 27 two-electron levels of added O, and of N, F or Cl in an O's place, lay on average 0.60 eV higher in r²SCAN than in the RPA with G₀W₀'s edge, and 0.42 higher in HSE06 (20 and 14% of G₀W₀'s gap). DD-PBE0's and HISS's differed from the RPA's by 2 and 4% of it (root mean squares).", "lab_check": "No energy or level of this defect in an amorphous film was compared with a measurement, so those and their trends with composition are unchecked. In crystals, the enthalpies of making Zn₃N₂, GaN and InN from their metals' oxides and N₂, with O₂ given off, were compared with measured ones, at 298 K and with r²SCAN's harmonic modes. HSE06's were 8% too low (0.39 eV for each N; a root mean square), which misses our bar of 0.2 eV, DD-PBE0's 8%, r²SCAN's 6% and HISS's 3%. HSE06's changes between metals were off by 22% of the measured changes, within our bar of 50%. In crystalline ZnO, the (0/−1) level's depth under the conduction edge was compared with a measured optical threshold. HSE06's was 45% too shallow (0.95 eV), which misses our bar of 0.3 eV, r²SCAN's 72%, DD-PBE0's 30% and HISS's 27%, though a threshold can overstate a level's depth. There HSE06 puts most of the neutral form's hole on N, as is observed. The level's change between oxides is unchecked. HSE06's gap of amorphous InGaZnO₄ is 21% under measured ones, and DD-PBE0's and HISS's are 8 to 9% over.", "cell": {"atoms": "In24 Ga12 Zn36 O90", "side_Å": 12.63, "film's_density_g/cm³": 6.06}, "site": "cell 4, site 109 (GaZn3), an O that was chosen at random, apart from its cell's others", "that_O_in_the_perfect_film": {"its_metals_(and_how_many_O_each_has)": "Ga at 1.87 Å (4 O), Zn at 1.97 Å (4 O), Zn at 2.02 Å (4 O), Zn at 2.20 Å (5 O)", "Bader_charge_e": -1.3, "electron's_potential_energy_over_the_mean_at_O_eV": 0.02, "atoms_within_3.5_Å_of_it_xyz": "O 0.00 0.00 0.00; Ga -0.43 1.73 -0.59; Zn 1.93 -0.25 -0.31; Zn 0.04 -0.46 1.97; Zn -1.78 -0.78 -1.03; O -2.21 1.33 -0.95; O -1.89 -0.52 2.21; O 0.22 3.01 0.52; O 2.62 1.60 -0.53; O 2.18 -0.82 -2.19; O -1.60 -2.71 -0.62; O -1.13 -0.65 -2.93; O 0.18 2.25 -2.29; O 0.59 1.18 2.96; O 0.43 -2.38 2.22; O 2.90 -1.28 1.00; Zn -0.19 -3.28 0.60"}, "cell's_gap_eV": {"r²SCAN": 1.13, "HSE06": 2.23, "DD-PBE0": 3.02, "HISS": 3.15, "HSE06, relaxed": 2.29}, "calculated_static_permittivity_in_the_correction": 14.4, "charges": [{"charge": "+1", "starting_structures": "33, of which 1 shared their charge with a band, or had no bond to hold it", "it_is": "N bonded to an O", "bonds": ["O–N at 1.567 Å"], "its_anions": [{"atom": "O", "its_metals_(and_how_many_O_each_has)": "Zn at 2.07 Å (5 O), In at 2.15 Å (6 O), Zn at 2.34 Å (4 O)", "Bader_charge_e": -0.88}, {"atom": "N", "its_metals_(and_how_many_O_each_has)": "Ga at 1.91 Å (3 O), Zn at 1.97 Å (3 O), Zn at 2.04 Å (4 O)", "Bader_charge_e": -0.92}], "from_the_chosen_site_Å": 1.49, "film's_change": {"furthest_move": "O by 1.02 Å", "move_over_0.5_Å": "3 O and 1 Zn", "bonds_broken": "1 In–O and 2 Zn–O", "bonds_made": "1 Zn–O"}, "atoms_within_3.5_Å_xyz": "O -0.18 -0.15 -0.75; N 0.18 0.15 0.75; Zn -1.76 -0.43 0.95; Ga -0.19 2.03 0.79; Zn 2.10 -0.04 1.10; In -1.38 1.34 -1.71; Zn 1.21 -0.83 -2.12; O -2.02 1.65 0.65; O 0.42 2.63 -0.88; O 2.67 -0.64 -0.71; O -1.69 -2.27 1.65; O 0.13 -2.42 -2.36; O -3.18 -1.15 -0.51; O 1.09 -3.28 0.44", "its_own_atoms'_wavenumbers_cm⁻¹": [696, 667, 504, 463, 298, 251], "highest_filled_Kohn–Sham_level,_where_it's_over_the_valence_edge_and_lies_at_the_defect,_from_the_conduction_edge_eV": {"r²SCAN": -0.6, "HSE06": -1.63, "DD-PBE0": -2.41, "HISS": -2.5, "HSE06, relaxed": -1.58}, "formation_energy_eV": {"r²SCAN": 5.4, "HSE06": 5.57, "DD-PBE0": 5.94, "HISS": 6.2, "HSE06, relaxed": 5.61}, "of_which_the_images'_correction_in_r²SCAN_eV": 0.09, "to_add_for_a_free_energy_eV": {"against": "1 bar of N₂ and 0.2 bar of O₂"}}, {"charge": "0", "starting_structures": "8, of which 1 shared their charge with a band, or had no bond to hold it", "its_anions": [{"atom": "N", "its_metals_(and_how_many_O_each_has)": "Ga at 1.93 Å (3 O), Zn at 2.00 Å (3 O), Zn at 2.04 Å (4 O), Zn at 2.05 Å (3 O)", "Bader_charge_e": -1.23, "spin": 0.61}], "atoms_with_at_least_0.1_of_the_hole's_spin": [{"atom": "N", "its_metals_(and_how_many_O_each_has)": "Ga at 1.93 Å (3 O), Zn at 2.00 Å (3 O), Zn at 2.04 Å (4 O), Zn at 2.05 Å (3 O)", "Bader_charge_e": -1.23, "spin": 0.61, "is_the_defect's_own_atom": true}], "from_the_chosen_site_Å": 0.12, "film's_change": {"furthest_move": "Zn by 0.18 Å"}, "atoms_within_3.5_Å_xyz": "N 0.00 0.00 0.00; Ga -0.37 1.81 -0.57; Zn 1.98 -0.17 -0.20; Zn -1.59 -0.80 -1.00; Zn 0.18 -0.47 1.99; O -2.17 1.49 -0.93; O -1.74 -0.50 2.30; O 2.21 -0.77 -2.08; O 0.31 3.07 0.55; O -1.04 -0.58 -2.91; O -1.50 -2.75 -0.60; O 2.71 1.64 -0.47; O 0.26 2.32 -2.27; O 0.71 1.19 2.96; O 0.55 -2.38 2.27; Zn -0.10 -3.28 0.65; O 3.01 -1.21 1.04", "formation_energy_eV": {"r²SCAN": 4.62, "HSE06": 4.83, "DD-PBE0": 4.84, "HISS": 4.98, "HSE06, relaxed": 4.84}}, {"charge": "−1", "starting_structures": "25", "it_is": "a nitride ion", "its_anions": [{"atom": "N", "its_metals_(and_how_many_O_each_has)": "Ga at 1.87 Å (3 O), Zn at 1.93 Å (3 O), Zn at 1.94 Å (3 O), Zn at 1.97 Å (3 O)", "Bader_charge_e": -1.56}], "from_the_chosen_site_Å": 0.1, "film's_change": {"furthest_move": "Zn by 0.49 Å", "bonds_broken": "1 Zn–O", "bonds_made": "1 Zn–O"}, "atoms_within_3.5_Å_xyz": "N 0.00 0.00 0.00; Ga -0.38 1.75 -0.52; Zn 1.89 -0.27 -0.28; Zn -0.01 -0.35 1.90; Zn -1.38 -0.86 -1.11; O -2.18 1.57 -0.97; O 0.28 3.11 0.55; O 2.73 1.62 -0.47; O 0.42 -2.31 2.20; O -1.80 -0.53 2.62; O -1.49 -2.78 -0.71; O 2.24 -0.78 -2.21; O 0.27 2.33 -2.24; O -1.02 -0.57 -3.05; Zn -0.11 -3.25 0.58; O 0.65 1.24 3.02; O 3.03 -1.29 1.01", "its_own_atoms'_wavenumbers_cm⁻¹": [676, 572, 530], "highest_filled_Kohn–Sham_level,_where_it's_over_the_valence_edge_and_lies_at_the_defect,_from_the_conduction_edge_eV": {"r²SCAN": -0.4, "HSE06": -1.36, "DD-PBE0": -2.14, "HISS": -2.14, "HSE06, relaxed": -1.44}, "formation_energy_eV": {"r²SCAN": 4.27, "HSE06": 4.05, "DD-PBE0": 3.72, "HISS": 3.82, "HSE06, relaxed": 4.03}, "of_which_the_images'_correction_in_r²SCAN_eV": 0.11, "to_add_for_a_free_energy_eV": {"against": "1 bar of N₂ and 0.2 bar of O₂", "100 °C": -0.04}}], "between_the_charges'_forms_in_r²SCAN_Å": {"+1 and 0": 1.4, "+1 and −1": 1.4, "0 and −1": 0.1}, "levels_from_the_conduction_edge_eV": {"(+1/−1)": {"r²SCAN": -0.57, "HSE06": -0.76, "DD-PBE0": -1.11, "HISS": -1.19, "HSE06, relaxed": -0.79}, "(+1/0)": {"r²SCAN": -0.78, "HSE06": -0.74, "DD-PBE0": -1.09, "HISS": -1.22, "HSE06, relaxed": -0.77}, "(0/−1)": {"r²SCAN": -0.36, "HSE06": -0.78, "DD-PBE0": -1.12, "HISS": -1.15, "HSE06, relaxed": -0.81}}, "those_levels_over_the_valence_edge_eV": {"(+1/−1)": {"r²SCAN": 0.56, "HSE06": 1.47, "DD-PBE0": 1.91, "HISS": 1.96, "HSE06, relaxed": 1.5}, "(+1/0)": {"r²SCAN": 0.35, "HSE06": 1.49, "DD-PBE0": 1.92, "HISS": 1.92, "HSE06, relaxed": 1.52}, "(0/−1)": {"r²SCAN": 0.78, "HSE06": 1.45, "DD-PBE0": 1.89, "HISS": 1.99, "HSE06, relaxed": 1.48}}, "correlation_energy_U,_the_second_electron's_level_less_the_first's_eV": {"r²SCAN": 0.43, "HSE06": -0.04, "DD-PBE0": -0.03, "HISS": 0.07, "HSE06, relaxed": -0.04}, "stablest_of_these_charges_at_the_conduction_edge,_before_any_hop": {"r²SCAN": "−1", "HSE06": "−1", "DD-PBE0": "−1", "HISS": "−1", "HSE06, relaxed": "−1"}, "those_methods_agree_on_it": true, "formation_energy_of_this_site's_bare_vacancy,_before_any_settling_elsewhere,_by_charge_eV": {"+2": {"r²SCAN": 2.74, "HSE06": 2.86, "DD-PBE0": 3.56, "HISS": 3.79, "HSE06, relaxed": 2.95}, "0": {"r²SCAN": 3.86, "HSE06": 3.74, "DD-PBE0": 3.78, "HISS": 4.22, "HSE06, relaxed": 3.76}}, "energy_of_filling_it_from_½N₂,_with_electrons_at_the_conduction_edge_eV": {"from charge 0 to −1": {"r²SCAN": 0.4, "HSE06": 0.3, "DD-PBE0": -0.06, "HISS": -0.39, "HSE06, relaxed": 0.27}, "from charge +2 to −1": {"r²SCAN": 1.53, "HSE06": 1.18, "DD-PBE0": 0.15, "HISS": 0.03, "HSE06, relaxed": 1.08}}, "note_on_the_runs": "A run of rough relaxations has up to four, with the time of all and the steps of the longest.", "run_times": ["rough r²SCAN relaxations of a search, in our DFT code, 33 runs (162 atoms): 103 to 1,862 s each on 4 vCPUs (AMD EPYC, Intel Xeon).", "relaxations with a learned potential, and not DFT, 2 runs (162 atoms): 6 to 7 s each on one shared H100.", "r²SCAN relaxation and single point, in our DFT code, 5 runs (162 atoms): 321 to 403 s each on 8 vCPUs (AMD EPYC, Intel Xeon).", "single points in HSE06, DD-PBE0, HISS, with the search for lower states, in our DFT code, 3 runs (162 atoms): 53 to 109 s each on one H100.", "HSE06 relaxation and single point, in our DFT code, 3 runs (162 atoms): 24 to 48 s each on one H100.", "r²SCAN force constants by finite differences, in our DFT code, 3 runs (162 atoms): 150 to 648 s each on 8 vCPUs (AMD EPYC, Intel Xeon).", "the molecule N₂ in each method, with its modes, in our DFT code (2 atoms): 130 s on 8 vCPUs (AMD EPYC).", "the molecule O₂ in each method, in our DFT code (2 atoms): 46 s on one H200.", "rough r²SCAN relaxations of a search, in our DFT code (162 atoms): 7 s on one H200.", "r²SCAN relaxation and single point, in our DFT code (162 atoms): 18 s on one H200.", "single points in HSE06, DD-PBE0, HISS, with the search for lower states, in our DFT code (162 atoms): 35 s on one H200.", "HSE06 relaxation and single point, in our DFT code (162 atoms): 26 s on one H200.", "single points in r²SCAN, HSE06, DD-PBE0, HISS, with the search for lower states, in our DFT code (162 atoms): 97 s on one H200.", "single points in HSE06, with the search for lower states, in our DFT code (162 atoms): 31 s on one H200."]}